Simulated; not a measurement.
{"formula": "Ni3Al", "space_group": "Pm-3m", "property": "relaxed structure and ground state", "method": {"name": "rev-vdW-DF2", "program": "VASP 6.6.1", "in_general": "The crystal is relaxed with density functional theory in VASP, a plane-wave PAW code, using rev-vdW-DF2, a nonlocal van der Waals functional, with spin. DFT starts from a learned potential's guess (PET-MAD or PET-OMat) where that lies near the starting structure, and from the starting structure too where the guess goes far. A few collinear magnetic orders are tried wherever a moment survives, and the relaxation keeps the starting symmetry unless such an order lowers it. All this is at 0 K, for perfectly ordered crystals, without zero-point energy, spin–orbit coupling or a Hubbard U. VASP gives the energies, forces and stresses, and our own optimiser moves the atoms and the cell, with the stress corrected for the finite cutoff.", "caveats": ["This functional's exchange is a GGA's, which makes a magnetic insulator's gap far too narrow, or closes it. In our test rev-vdW-DF2 gave NiCl₂ 1.0 eV, where HSE06 gave 4.2."]}, "notes": ["This functional's exchange is a GGA's, which makes a magnetic insulator's gap far too narrow, or closes it. In our test rev-vdW-DF2 gave NiCl₂ 1.0 eV, where HSE06 gave 4.2."], "caution": "Some of these results are doubtful; see the notes after them.", "structure": {"cell": {"a": 3.546}, "sites": [["Ni", "3c", 0, 0.5, 0.5], ["Al", "1a", 0, 0, 0]], "relaxed_in": "rev-vdW-DF2", "starting_structure": "a calculated one from the Materials Project", "before_relaxation": {"space_group": "Pm-3m", "cell": {"a": 3.523}, "sites": [["Ni", "3c", 0, 0.5, 0.5], ["Al", "1a", 0, 0, 0]]}}, "values": {"volume_Å3_per_atom": 11.14, "density_g_per_cm3": 7.56, "formation_energy_eV_per_atom": -0.44, "band_gap_eV": 0.0, "magnetic_order": "ferromagnetic", "net_spin_moment_μB_per_formula_unit": 0.71, "largest_atomic_spin_moment_μB": 0.26}, "notes_on_the_results": {"notes": ["Relaxed Ni₃Al: space group Pm-3m, 4 atoms in the primitive cell, 11.14 Å³ per atom, 7.56 g/cm³", "Neighbours: Ni has 8 Ni at 2.51 Å and 4 Al at 2.51 Å [cuboctahedron]. Al has 12 Ni at 2.51 Å [cuboctahedron]. The shortest Al–Al distance is 3.55 Å.", "Formation energy: −0.440 eV per atom, from ferromagnetic fcc Ni (space group Fm-3m) and fcc Al (space group Fm-3m).", "Magnetism: ferromagnetic, with a net moment of 0.71 μB per formula unit (μ₀M = 0.185 T). The moments within atomic spheres, whose radii are about 0.4 of each atom's shortest bond and so grow with it, are Ni 0.26 μB. DFT often gives a metal weak moments that the real one lacks, so these may not be real.", "This is the lowest state found from seven collinear starts. On the structure relaxed from parallel spins, rougher runs with fewer k-points give the states these energies in meV per Ni: parallel, 0; no moments, +5.5. With each relaxed and with the full k-points, the best other state lies 5.2 meV per Ni higher.", "Band gap (rev-vdW-DF2): none, so it is a metal. The density of states at the Fermi level, averaged over about 0.1 eV, is 0.87 per eV per atom. Its spin polarisation is 57%, in favour of the minority spin."]}, "run_times": {"this_calculation": ["VASP, rev-vdW-DF2 single point, 10 runs (light settings): from 15 s (4 atoms, 5×5×5 k-mesh, spin-polarised) to 79 s (8 atoms, 432 k-points, spin-polarised) on 16 vCPUs, summing to 7.4 min.", "The learned potential PET-OMat, finite-difference Hessian to precondition DFT's relaxation, 4 runs (4 atoms): 5 to 10 s each on 4 vCPUs (AMD EPYC), summing to 31 s.", "VASP, rev-vdW-DF2 relaxation, 4 runs (4 atoms, 3 steps): from 43 s (500 k-points) to 2.5 min (2,916 k-points, spin-polarised) on 16 vCPUs, summing to 5.9 min.", "VASP, rev-vdW-DF2 single point with band energies (4 atoms, 2,916 k-points, bands at 118 k-points, spin-polarised): 1.7 min on 16 vCPUs (AMD EPYC).", "Together these used 4.0 vCPU-hours."]}}